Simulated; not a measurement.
{"formula": "C17H19ClN2Ti", "space_group": "P-1", "property": "orbital make-up of the electronic states", "method": {"name": "r²SCAN+rVV10, with Löwdin's projections of the states", "program": "our DFT code", "known_error": "In our tests on 61 crystals, our DFT code and VASP agreed within 0.05 eV on a centre and 1 point on a share nine times in ten, but another choice of orbitals often changes a share by 10 to 60% of itself, and typically moves a centre by 0.1 eV, or by 0.3 for an early metal's d and 0.7 for a metal's p."}, "notes": ["Our DFT code projects the states on free atoms' orbitals, made orthogonal by Löwdin's method, and our own script averages over energy, so counts and shares are approximate.", "A shell's centre is the mean energy of the middle 80% of its filled states, over all its element's atoms, and its marks are the means around their 10% and 90% points. Its count includes its share of the bonds, so a formally empty shell has one too.", "What a shell has below the lowest energy that is counted, as in the 2s bands of N, O and F, is left out, so its count can be short.", "Energies are from the valence-band top, and states are counted down to −12 eV. A shell may have gaps between its marks, so its centre is a mean and needn't be a level. Weight in a distant band can pull a mark far out, and the centre too.", "The shares of the highest filled and the lowest empty state are means over any states that are degenerate with them. Those within 0.3 eV can differ, since a flatter band nearby can outweigh that state.", "The rest of the states lies in shells that aren't named, such as most elements' outer s, or in no orbital, as between the atoms. Most metals' empty p shells aren't projected on, so their neighbours' counts and shares take in part of that weight."], "caution": "The crystal's structure or ground state is in some doubt; see the notes after the results.", "structure": {"cell": {"a": 8.325, "b": 9.892, "c": 10.166, "alpha": 98.31, "beta": 92.7, "gamma": 112.61}, "sites": [["N", "2i", 0.1078, 0.0741, 0.4201], ["N", "2i", 0.3428, 0.5987, 0.0163], ["H", "2i", -0.0608, 0.4394, 0.1824], ["H", "2i", -0.0211, 0.4988, 0.646], ["H", "2i", 0.0462, 0.7301, 0.0047], ["H", "2i", 0.0728, 0.2672, 0.2785], ["H", "2i", 0.086, 0.9993, 0.891], ["H", "2i", 0.1434, 0.5891, 0.2305], ["H", "2i", 0.2114, 0.798, 0.1396], ["H", "2i", 0.1222, 0.9182, 0.0842], ["H", "2i", 0.3152, 0.0977, 0.9074], ["H", "2i", 0.2532, 0.5681, 0.5862], ["H", "2i", 0.2722, 0.3888, 0.1173], ["H", "2i", 0.2065, -0.0283, 0.759], ["H", "2i", 0.2873, 0.4336, 0.4711], ["H", "2i", 0.3951, 0.0332, 0.3615], ["H", "2i", 0.449, 0.5399, 0.6041], ["H", "2i", 0.4907, 0.2933, 0.5633], ["H", "2i", 0.4065, 0.8472, 0.7989], ["H", "2i", 0.4212, 0.1224, 0.621], ["H", "2i", 0.4482, 0.711, 0.2692], ["Ti", "2i", 0.0094, 0.137, 0.5731], ["C", "2i", 0.0117, 0.5379, 0.2588], ["C", "2i", 0.0477, 0.2399, 0.8065], ["C", "2i", 0.0809, 0.3593, 0.7344], ["C", "2i", 0.0907, 0.8051, 0.1015], ["C", "2i", 0.1743, 0.1785, 0.7803], ["C", "2i", 0.1869, 0.2427, 0.2604], ["C", "2i", 0.1959, 0.055, 0.8373], ["C", "2i", 0.2192, 0.1411, 0.3307], ["C", "2i", 0.2288, 0.3725, 0.6648], ["C", "2i", 0.2868, 0.2608, 0.6925], ["C", "2i", 0.3078, 0.4837, 0.5769], ["C", "2i", 0.2968, 0.3097, 0.1701], ["C", "2i", 0.3678, 0.1098, 0.307], ["C", "2i", 0.4453, 0.2399, 0.6487], ["C", "2i", 0.4442, 0.2771, 0.148], ["C", "2i", 0.4395, 0.6531, 0.9424], ["C", "2i", 0.4785, 0.1765, 0.2171], ["Cl", "2i", 0.2054, 0.8013, 0.5178]], "relaxed_in": "r²SCAN+rVV10", "starting_structure": "a measured one from the Crystallography Open Database"}, "values": {"filled_shells": {"N 2p": {"electrons_per_atom": 3.7, "centre_eV": -3.5, "lower_mark_eV": -6.4, "upper_mark_eV": -1.0}, "H 1s": {"electrons_per_atom": 0.7, "centre_eV": -5.23, "lower_mark_eV": -9.4, "upper_mark_eV": -3.0}, "Ti 3d": {"electrons_per_atom": 2.3, "centre_eV": -2.38, "lower_mark_eV": -6.1, "upper_mark_eV": -0.4}, "C 2p": {"electrons_per_atom": 2.9, "centre_eV": -4.91, "lower_mark_eV": -8.9, "upper_mark_eV": -1.6}, "Cl 3p": {"electrons_per_atom": 5.5, "centre_eV": -2.66, "lower_mark_eV": -3.6, "upper_mark_eV": -1.8}}, "shares_within_0.3_eV_of_the_valence_band_top_percent": {"C 2p": 55, "N 2p": 18, "Ti 3d": 10, "Cl 3p": 8, "H 1s": 7, "the rest": 2}, "shares_within_0.3_eV_of_the_conduction_band_bottom_percent": {"Ti 3d": 87, "C 2p": 7, "H 1s": 1, "Cl 3p": 1, "the rest": 4}, "shares_of_the_highest_filled_state_percent": {"C 2p": 54, "N 2p": 28, "H 1s": 7, "Ti 3d": 5, "Cl 3p": 4, "the rest": 2}, "shares_of_the_lowest_empty_state_percent": {"Ti 3d": 87, "C 2p": 7, "H 1s": 1, "Cl 3p": 1, "the rest": 4}}, "ground_state": {"method": "r²SCAN+rVV10", "program": "our DFT code", "energy_above_hull_meV_per_atom": 161, "magnetic_order": "none"}, "notes_on_the_results": {"notes": ["The remaining notes are on the crystal's structure and ground state.", "In our tests on crystals of molecules, so narrow a gap in r²SCAN+rVV10 was typically 25 to 40% narrower than HSE06's."]}, "run_times": {"this_property": ["Our DFT code, r²SCAN+rVV10 single point with density of states (80 atoms, 36 k-points, 336-point k-mesh for the density of states): 9.4 min on 16 vCPUs (Intel Xeon)."]}}